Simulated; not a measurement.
{"formula": "CaIn4SnS8", "space_group": "R3m", "property": "relaxed structure and formation energy", "method": {"name": "r²SCAN+rVV10", "program": "dft"}, "notes": ["A learned potential took the relaxation's first steps, and DFT finished it. No distortion of lower symmetry was looked for, except any that an order of spins or orbitals brings, so the crystal may be unstable against one.", "The values with spin–orbit coupling rest on a further run, with no atom moved. All the others leave it out.", "The hull is built from a list of measured and predicted phases of these elements, in the same method. Most of those were relaxed by a learned potential and then loosely by DFT, which in a few left the potential's cell as it was.", "The states at the Fermi level are averaged over about 0.1 eV.", "A label such as In1 counts that element's sites, in the structure's order.", "The formation energy is relative to fcc Ca, fcc In, grey Sn and orthorhombic S₈.", "Our list of phases has no other structure of this formula, so none was compared."], "values": {"formation_energy_eV_per_atom": -0.877, "energy_above_hull_meV_per_atom": 105, "cohesive_energy_eV_per_atom": 3.8, "band_gap_eV": 0.0, "states_at_fermi_level_per_eV_per_atom": 0.22, "unenhanced_sommerfeld_coefficient_mJ_per_K2_per_mol_of_atoms": 0.53, "density_g_per_cm3": 4.2, "volume_Å3_per_atom": 24.69, "magnetic_order": "none", "formation_energy_with_spin_orbit_eV_per_atom": -0.874, "band_gap_with_spin_orbit_eV": 0.0, "states_at_fermi_level_with_spin_orbit_per_eV_per_atom": 0.22, "dimensions_of_bonding": 3, "is_polar": true, "nearest_neighbours_Å": {"In–S": 2.51, "Ca–S": 2.63, "Sn–S": 2.71}, "neighbours": {"Ca": "4 S (3 at 2.63 and 1 at 2.66 Å) [CaS₄ tetrahedron]", "In1": "4 S (3 at 2.51 and 1 at 2.66 Å) [InS₄ tetrahedron]", "In2": "6 S at 2.59 to 2.75 Å [InS₆ octahedron, angles 85 to 96°]", "Sn": "6 S (3 at 2.71 and 3 at 2.88 Å) [SnS₆ octahedron, angles 82 to 97°]", "S1": "4 In (1 at 2.66 and 3 at 2.75 Å)", "S2": "3 In at 2.63 Å and 1 Ca at 2.66 Å", "S3": "2 In at 2.59 Å, 1 Ca at 2.63 Å and 1 Sn at 2.71 Å", "S4": "3 In (1 at 2.51 and 2 at 2.67 Å) and 1 Sn at 2.88 Å"}, "shortest_distances_of_other_pairs_Å": {"In–Sn": 3.84, "In–In": 3.86}, "lowest_mixture_of_other_formulas": [{"formula": "In2S3", "space_group": "I4_1/amd", "share_of_atoms": 0.714, "formation_energy_eV_per_atom": -0.772, "structure_is_from": "the Materials Project"}, {"formula": "CaS", "space_group": "Fm-3m", "share_of_atoms": 0.143, "formation_energy_eV_per_atom": -2.485, "structure_is_from": "the Materials Project"}, {"formula": "SnS", "space_group": "Pnma", "share_of_atoms": 0.143, "formation_energy_eV_per_atom": -0.522, "structure_is_from": "the Materials Project"}], "energy_above_that_mixture_meV_per_atom": 105}, "structure": {"cell": {"a": 7.86, "c": 19.383}, "sites": [["Ca", "3a", 0, 0, 0], ["In", "3a", 0, 0, 0.2425], ["In", "9b", 0.1698, 0.8302, 0.4569], ["Sn", "3a", 0, 0, 0.6286], ["S", "3a", 0, 0, 0.3799], ["S", "3a", 0, 0, 0.8626], ["S", "9b", 0.1537, 0.8463, 0.717], ["S", "9b", 0.1734, 0.8266, 0.1984]], "relaxed_in": "r²SCAN+rVV10", "before_relaxation": {"source": "a calculated one from the Alexandria database", "space_group": "R3m", "cell": {"a": 7.954, "c": 19.621}, "sites": [["Ca", "3a", 0, 0, 0], ["In", "3a", 0, 0, 0.242], ["In", "9b", 0.1699, 0.8301, 0.4568], ["Sn", "3a", 0, 0, 0.6289], ["S", "3a", 0, 0, 0.3808], ["S", "3a", 0, 0, 0.8625], ["S", "9b", 0.1539, 0.8461, 0.7173], ["S", "9b", 0.1747, 0.8253, 0.1991]]}}, "notes_on_the_results": {"notes": ["Through its 4 S, Ca shares corners with 9 In and 3 Sn. Through its 4 S, In1 shares corners with 9 In (In–S–In 123°) and 3 Sn. Through its 6 S, In2 shares edges with 4 In and 2 Sn, and corners with 3 Ca and 3 In (In–S–In 123°). Through its 6 S, Sn shares edges with 6 In, and corners with 3 Ca and 3 In.", "No moments survive from a start with parallel spins.", "Its Fermi level lies about 1.6 eV above a gap of about 0.4 eV, with 2 electrons between them for every 14 atoms."], "on_the_method": {"known_error": "On compounds with a large volume per atom in our tests, it missed measured formation enthalpies by 0.06 eV per atom and volumes by 1.7% on average. Its competing phases and elements may have used any of our builds. Put on one zero, their energies agreed within 0.13 meV per atom in nine of ten, but about one magnetic run in fifty ended in another state."}}, "run_times": {"relaxation_and_ground_state": ["The learned potential PET-MAD, first guess at the structure, which DFT may not use (14 atoms): 16 s on 4 vCPUs (AMD EPYC).", "r²SCAN+rVV10 single point, 2 runs (14 atoms): 14 s (98 k-points, light settings) and 16 s (3×3×3 k-mesh, spin-polarised) on 4 vCPUs (AMD EPYC).", "r²SCAN+rVV10 single point, 2 runs (14 atoms): 9 s (98 k-points, spin-polarised, light settings) and 12 s (320 k-points) on 16 vCPUs (AMD EPYC).", "r²SCAN+rVV10 relaxation (14 atoms, 5×5×5 k-mesh, 6 steps): 14 s on 16 vCPUs (AMD EPYC).", "r²SCAN+rVV10 single point with band energies (14 atoms, 5×5×5 k-mesh, bands at 90 k-points): 19 s on 16 vCPUs (AMD EPYC).", "r²SCAN+rVV10 single point with density of states (14 atoms, 4×4×4 k-mesh, 8×8×8 k-mesh for the density of states): 16 s on 16 vCPUs (AMD EPYC).", "r²SCAN+rVV10+SOC single point with density of states (14 atoms, 4×4×4 k-mesh, 8×8×8 k-mesh for the density of states): 36 s on 16 vCPUs (AMD EPYC).", "Together these used 31 vCPU-minutes."]}}